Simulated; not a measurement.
{"formula": "BaAgScTe3", "space_group": "Cmcm", "property": "spin–orbit splittings at the band edges", "method": {"name": "r²SCAN with spin–orbit coupling", "program": "dft", "known_error": "In our tests on 11 semiconductors with no atom heavier than tellurium, r²SCAN's split-off energies were typically 5% under the measured ones (in Carrier and Wei, arXiv:cond-mat/0403409), while its gaps are usually too narrow, and its spin splittings have had only one test against measurement (Sakano et al., arXiv:1205.3005)."}, "notes": ["The bands, and so the gap, were made self-consistent with spin–orbit coupling, with no atom moved.", "The crystal has an inversion, which with time reversal keeps every level twofold, so no band's spins are split.", "Coordinates of k are in the reciprocal axes of the conventional cell.", "The remaining notes are on the crystal's structure and ground state.", "r²SCAN+rVV10 puts Cu's and Ag's filled d levels too high, so such a compound's gap is typically 0.6 to 1.1 eV too narrow, and can close.", "With spin–orbit coupling a gap in r²SCAN+rVV10 is usually too narrow, so it needn't be nearer the real one than the gap without."], "caution": "Some of these results are doubtful; see the notes after them.", "values": {"r²SCAN_gap_without_the_coupling_eV": 0.66, "r²SCAN_gap_with_the_coupling_eV": 0.44, "valence_top_at": "Γ", "conduction_bottom_at": "zone-boundary point k = (0, 1, 0)", "valence_spin_splitting_meV": 0, "valence_spin_splitting_coefficient_α_eV_Å": 0, "conduction_spin_splitting_meV": 0, "conduction_spin_splitting_coefficient_α_eV_Å": 0}, "structure": {"cell": {"a": 4.415, "b": 14.772, "c": 11.149}, "sites": [["Ag", "4c", 0, 0.4648, 0.25], ["Ba", "4c", 0, 0.7575, 0.25], ["Sc", "4a", 0, 0, 0], ["Te", "4c", 0, 0.0768, 0.25], ["Te", "8f", 0, 0.3653, 0.0419]], "relaxed_in": "r²SCAN+rVV10", "starting_structure": "a calculated one, made by putting other elements into a structure from the Materials Project or the Crystallography Open Database and relaxing it with the learned potential PET-OMat"}, "ground_state": {"method": "r²SCAN+rVV10", "program": "dft", "energy_above_hull_meV_per_atom": 21, "magnetic_order": "none"}, "notes_on_the_results": {"notes": ["Without the coupling, the valence edge at Γ has three levels within 329 meV. With it, the second pair of levels there lies 197 meV lower than the first, and the third 886 meV lower. The closest fit to one threefold level has a split-off energy of 749 meV. That doesn't count as a value, since levels so far apart may be unrelated, and fit by chance.", "Without the coupling, the conduction edge isn't a threefold level that lies clear of the other bands, so it gets no split-off energy.", "The remaining notes are on the crystal's structure and ground state.", "The crystal lies 21 meV per atom above another structure of this formula, one from OQMD in space group Pnma."]}, "run_times": {"this_property": ["r²SCAN single point, 2 runs (12 atoms): 10 s (24 k-points) and 12 s (120 k-points) on 4 vCPUs (AMD EPYC).", "r²SCAN single point with band energies (12 atoms, 80 k-points, bands at 71 k-points): 14 s on 16 vCPUs (AMD EPYC).", "r²SCAN single point with band energies (12 atoms, 80 k-points, bands at 15 k-points): 15 s on 4 vCPUs (AMD EPYC).", "r²SCAN+SOC single point with band energies (12 atoms, 40 k-points, with a search for the band edges over many further k-points): 26 s on 16 vCPUs (AMD EPYC).", "Together these used 13 vCPU-minutes."]}}